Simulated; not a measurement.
{"formula": "C14H15BrN2O", "space_group": "P-1", "property": "spin–orbit splittings at the band edges", "method": {"name": "r²SCAN with spin–orbit coupling", "program": "dft", "known_error": "In our tests on 11 semiconductors with no atom heavier than tellurium, r²SCAN's split-off energies were typically 5% under the measured ones (in Carrier and Wei, arXiv:cond-mat/0403409), while its gaps are usually too narrow, and its spin splittings have had only one test against measurement (Sakano et al., arXiv:1205.3005)."}, "notes": ["The bands, and so the gap, were made self-consistent with spin–orbit coupling, with no atom moved.", "The crystal has an inversion, which with time reversal keeps every level twofold, so no band's spins are split.", "Coordinates of k are in the reciprocal axes of the conventional cell.", "The remaining notes are on the crystal's structure and ground state.", "In a crystal of molecules, the gap in r²SCAN+rVV10 was typically 35 to 45% narrower than by G₀W₀ in our tests."], "structure": {"cell": {"a": 7.057, "b": 9.321, "c": 10.123, "alpha": 97.9, "beta": 98.76, "gamma": 108.62}, "sites": [["C", "2i", -0.0056, 0.4912, 0.1713], ["C", "2i", 0.0229, 0.3508, 0.1692], ["C", "2i", 0.0259, 0.8544, 0.229], ["C", "2i", 0.0746, 0.6045, 0.2905], ["C", "2i", 0.0862, 0.7618, 0.3233], ["C", "2i", 0.1284, 0.3201, 0.2852], ["C", "2i", 0.1859, 0.5737, 0.4056], ["C", "2i", 0.2016, 0.8173, 0.4542], ["C", "2i", 0.2111, 0.4312, 0.4046], ["C", "2i", 0.2349, 0.1154, 0.9417], ["C", "2i", 0.341, 0.3239, 0.8186], ["C", "2i", 0.3767, 0.7243, 0.6414], ["C", "2i", 0.457, 0.2153, 1.0016], ["C", "2i", 0.4736, 0.7125, 0.1173], ["H", "2i", 0.0382, 0.7377, 0.9233], ["H", "2i", 0.0849, 0.4848, 0.9186], ["H", "2i", 0.1447, 0.2079, 0.2808], ["H", "2i", 0.1415, 0.0969, 0.0181], ["H", "2i", 0.221, 0.0017, 0.8857], ["H", "2i", 0.2928, 0.4068, 0.4935], ["H", "2i", 0.2819, 0.7305, 0.716], ["H", "2i", 0.3257, 0.3222, 0.7093], ["H", "2i", 0.3481, 0.4382, 0.8679], ["H", "2i", 0.3371, 0.6092, 0.0875], ["H", "2i", 0.4418, 0.7963, 0.1893], ["H", "2i", 0.4238, 0.6244, 0.6456], ["H", "2i", 0.4524, 0.8513, 0.9601], ["H", "2i", 0.5129, 0.8283, 0.6653], ["H", "2i", 0.464, 0.3047, 0.0866], ["O", "2i", 0.1506, 0.9763, 0.2145], ["N", "2i", 0.1674, 0.2023, 0.8455], ["N", "2i", 0.2613, 0.7064, 0.5052], ["Br", "2i", 0.2696, 0.0119, 0.5623]], "relaxed_in": "r²SCAN+rVV10", "starting_structure": "a measured one from the Crystallography Open Database"}, "values": {"r²SCAN_gap_without_the_coupling_eV": 3.43, "r²SCAN_gap_with_the_coupling_eV": 3.43, "valence_top_at": "near k = (0, 0.46, 0.17)", "conduction_bottom_at": "zone-boundary point k = (−0.5, 0.5, 0.5)", "valence_spin_splitting_meV": 0, "valence_spin_splitting_coefficient_α_eV_Å": 0, "conduction_spin_splitting_meV": 0, "conduction_spin_splitting_coefficient_α_eV_Å": 0}, "ground_state": {"method": "r²SCAN+rVV10", "program": "dft", "energy_above_hull_meV_per_atom": 207, "magnetic_order": "none"}, "notes_on_the_results": {"notes": ["Without the coupling, neither edge is a threefold level that lies clear of the other bands, so no split-off energy is given.", "The remaining notes are on the crystal's structure and ground state.", "Its volume ends 6% smaller than in the measured structure from which it began. The calculation leaves out thermal and zero-point expansion."]}, "run_times": {"this_property": ["r²SCAN single point, 2 runs (66 atoms): 13 s (18 k-points) and 28 s (72 k-points) on 16 vCPUs (Intel Xeon).", "r²SCAN single point with band energies, 3 runs (66 atoms, 18 k-points): from 12 s (bands at 15 k-points) to 43 s (bands at 78 k-points) on 16 vCPUs (Intel Xeon), summing to 79 s.", "r²SCAN+SOC single point with band energies (66 atoms, 18 k-points, with a search for the band edges over many further k-points): 38 s on 16 vCPUs (Intel Xeon).", "Together these used 42 vCPU-minutes."]}}